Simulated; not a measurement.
{"material": "amorphous Si₀.₇Y₀.₃O₁.₁₃N₀.₄₈ on GaN", "family": "amorphous insulators on GaN and silicon carbide", "design": {"channel": "GaN", "host": "Si", "guest": "Y", "share": 0.3, "nitrogen": 0.3}, "what": "one periodic stack of amorphous Si₀.₇Y₀.₃O₁.₁₃N₀.₄₈ and GaN(0001), with two interfaces", "formula": "Ga120Y14H18N146O57Si33", "method": "Quenched from the melt with the learned potential PET-MAD, and partly relaxed in r²SCAN with the channel's inner planes held. The barriers use this stack's line-up, HSE06 edges for the channel, and dielectric-dependent PBE0 edges for the vibrating glass. The channel is two mirrored halves, whose backs are capped with hydrogen and face each other across a gap.", "check_against_measurements": {"summary": "Barriers for holes were compared with 18 photoemission values from three groups, mostly of simple oxides on GaN. A change of insulator within one group's values was 0.63 eV off, against 1.03 eV for predicting no change, but among the metal oxides alone it was hardly better than predicting no change. Barriers for electrons failed the same check (1.6 eV off, no better than no change), and oxynitrides, the interface's own dipole and the other properties are unchecked.", "properties": {"barrier for holes": {"bar": "missed, with an error in a change of 0.63 eV, where 0.5 was allowed and predicting no change gives 1.03", "least_change_taken_as_resolved": "0.65 eV"}}, "failed": {"barrier for electrons": "an error in a change of 1.63 eV, against a bar of 0.50 and 1.60 for predicting no change"}}, "known_limit": "Against 12 measured cases on GaN and SiC, ten of this method's conduction edges were within about 0.8 eV, as often high as low. MgO's was about 3 eV too low, and that of an oxide of Al and Ti 1.5 eV too high. So a change in the barrier for electrons between insulators was no better than predicting none.", "caveats": ["By our own rule, a cell is partly crystallised if its cations' strongest Bragg peak is over half a perfect crystal's. Glassy ones have 0.15 to 0.4 of it, and some lie between.", "The hybrid's gaps of these glasses can miss those of real films by about 2 eV either way. Silica's is 9.9 eV against a measured 8.9 (Afanas'ev and Stesmans, 2000), and MgO's barriers on GaN are 2.3 eV for holes and 0.1 for electrons, against a measured 1.2 and 2.8 (Supardan and colleagues, 2019)."], "against_photoemission": "This very pair wasn't compared. In the check's SiO₂ on GaN, the barrier for holes is within 0.1 eV of the median of 2 series of measurements (whose values span 1.2 eV). Nitrogen moves the valence edge, and this design may miss by another amount.", "quench_ps": 13.8, "partly_crystallised": false, "strongest_bragg_peak_of_the_cations": 0.272, "barriers_ev": {"electrons": 3.815, "holes": -0.716}, "r2scan_gap_at_one_k_point_ev": 0.104, "largest_force_left_ev_angstrom": 0.157, "structure_from_learned_potential": {"lattice_angstrom": [[9.567, 5.524, 0.0], [-9.567, 5.524, 0.0], [0.0, 0.0, 47.184]], "sites_fractional": [["Ga", 0.0072, 0.5094, 0.5956], ["Ga", 0.1701, 0.8359, 0.5968], ["Ga", 0.0001, 0.9981, 0.5943], ["Ga", 0.1671, 0.3302, 0.597], ["Ga", 0.3328, 0.665, 0.5953], ["Ga", 0.3359, 0.161, 0.5962], ["Ga", 0.5006, 0.498, 0.5867], ["Ga", 0.6641, 0.8322, 0.5924], ["Ga", 0.5061, 0.0015, 0.594], ["Ga", 0.6652, 0.327, 0.5904], ["Ga", 0.8243, 0.6661, 0.5995], ["Ga", 0.8368, 0.1663, 0.5924], ["N", 0.1694, 0.6711, 0.5807], ["N", 0.3366, 0.9995, 0.5812], ["N", 0.1714, 0.1661, 0.5821], ["N", 0.3319, 0.496, 0.5813], ["N", 0.4957, 0.83, 0.5803], ["N", 0.4956, 0.3287, 0.5802], ["N", 0.6661, 0.6659, 0.5799], ["N", 0.8351, 0.9985, 0.5797], ["N", 0.6727, 0.1657, 0.5783], ["N", 0.8341, 0.503, 0.5831], ["N", 0.9969, 0.8281, 0.5833], ["N", 0.0042, 0.3383, 0.5825], ["Ga", 0.167, 0.668, 0.5398], ["Ga", 0.3333, 0.9993, 0.5399], ["Ga", 0.1677, 0.1668, 0.5402], ["Ga", 0.331, 0.4997, 0.539], ["Ga", 0.4987, 0.8329, 0.5393], ["Ga", 0.4984, 0.3305, 0.5382], ["Ga", 0.6692, 0.6685, 0.5384], ["Ga", 0.8341, 0.0, 0.5388], ["Ga", 0.6673, 0.1655, 0.538], ["Ga", 0.8349, 0.5022, 0.5404], ["Ga", 0.9997, 0.832, 0.5409], ["Ga", 0.0007, 0.3346, 0.5401], ["N", 0.0, 0.5, 0.526], ["N", 0.1667, 0.8333, 0.526], ["N", 0.0, 0.0, 0.526], ["N", 0.1667, 0.3333, 0.526], ["N", 0.3333, 0.6667, 0.526], ["N", 0.3333, 0.1667, 0.526], ["N", 0.5, 0.5, 0.526], ["N", 0.6667, 0.8333, 0.526], ["N", 0.5, 0.0, 0.526], ["N", 0.6667, 0.3333, 0.526], ["N", 0.8333, 0.6667, 0.526], ["N", 0.8333, 0.1667, 0.526], ["Ga", 0.0, 0.5, 0.4846], ["Ga", 0.1667, 0.8333, 0.4846], ["Ga", 0.0, 0.0, 0.4846], ["Ga", 0.1667, 0.3333, 0.4846], ["Ga", 0.3333, 0.6667, 0.4846], ["Ga", 0.3333, 0.1667, 0.4846], ["Ga", 0.5, 0.5, 0.4846], ["Ga", 0.6667, 0.8333, 0.4846], ["Ga", 0.5, 0.0, 0.4846], ["Ga", 0.6667, 0.3333, 0.4846], ["Ga", 0.8333, 0.6667, 0.4846], ["Ga", 0.8333, 0.1667, 0.4846], ["N", 0.1667, 0.6667, 0.471], ["N", 0.3333, 1.0, 0.471], ["N", 0.1667, 0.1667, 0.471], ["N", 0.3333, 0.5, 0.471], ["N", 0.5, 0.8333, 0.471], ["N", 0.5, 0.3333, 0.471], ["N", 0.6667, 0.6667, 0.471], ["N", 0.8333, 1.0, 0.471], ["N", 0.6667, 0.1667, 0.471], ["N", 0.8333, 0.5, 0.471], ["N", 0.0, 0.8333, 0.471], ["N", 1.0, 0.3333, 0.471], ["Ga", 0.1667, 0.6667, 0.4295], ["Ga", 0.3333, 1.0, 0.4295], ["Ga", 0.1667, 0.1667, 0.4295], ["Ga", 0.3333, 0.5, 0.4295], ["Ga", 0.5, 0.8333, 0.4295], ["Ga", 0.5, 0.3333, 0.4295], ["Ga", 0.6667, 0.6667, 0.4295], ["Ga", 0.8333, 1.0, 0.4295], ["Ga", 0.6667, 0.1667, 0.4295], ["Ga", 0.8333, 0.5, 0.4295], ["Ga", 0.0, 0.8333, 0.4295], ["Ga", 1.0, 0.3333, 0.4295], ["N", 0.0, 0.5, 0.4159], ["N", 0.1667, 0.8333, 0.4159], ["N", 0.0, 0.0, 0.4159], ["N", 0.1667, 0.3333, 0.4159], ["N", 0.3333, 0.6667, 0.4159], ["N", 0.3333, 0.1667, 0.4159], ["N", 0.5, 0.5, 0.4159], ["N", 0.6667, 0.8333, 0.4159], ["N", 0.5, 0.0, 0.4159], ["N", 0.6667, 0.3333, 0.4159], ["N", 0.8333, 0.6667, 0.4159], ["N", 0.8333, 0.1667, 0.4159], ["Ga", 0.0, 0.5, 0.3745], ["Ga", 0.1667, 0.8333, 0.3745], ["Ga", 0.0, 0.0, 0.3745], ["Ga", 0.1667, 0.3333, 0.3745], ["Ga", 0.3333, 0.6667, 0.3745], ["Ga", 0.3333, 0.1667, 0.3745], ["Ga", 0.5, 0.5, 0.3745], ["Ga", 0.6667, 0.8333, 0.3745], ["Ga", 0.5, 0.0, 0.3745], ["Ga", 0.6667, 0.3333, 0.3745], ["Ga", 0.8333, 0.6667, 0.3745], ["Ga", 0.8333, 0.1667, 0.3745], ["N", 0.1667, 0.6667, 0.3609], ["N", 0.3333, 1.0, 0.3609], ["N", 0.1667, 0.1667, 0.3609], ["N", 0.3333, 0.5, 0.3609], ["N", 0.5, 0.8333, 0.3609], ["N", 0.5, 0.3333, 0.3609], ["N", 0.6667, 0.6667, 0.3609], ["N", 0.8333, 1.0, 0.3609], ["N", 0.6667, 0.1667, 0.3609], ["N", 0.8333, 0.5, 0.3609], ["N", 0.0, 0.8333, 0.3609], ["N", 1.0, 0.3333, 0.3609], ["H", 0.3333, 1.0, 0.3393], ["H", 0.1667, 0.1667, 0.3393], ["H", 0.3333, 0.5, 0.3393], ["H", 0.5, 0.8333, 0.3393], ["H", 0.6667, 0.6667, 0.3393], ["H", 0.6667, 0.1667, 0.3393], ["H", 0.8333, 0.5, 0.3393], ["H", 0.0, 0.8333, 0.3393], ["H", 1.0, 0.3333, 0.3393], ["Ga", 0.9976, 0.4956, 0.0001], ["Ga", 0.17, 0.8358, 0.9981], ["Ga", 0.0015, 0.9995, 0.0031], ["Ga", 0.1719, 0.3356, 0.0075], ["Ga", 0.3463, 0.6784, 0.9983], ["Ga", 0.3303, 0.1645, 0.9982], ["Ga", 0.4999, 0.498, 0.0005], ["Ga", 0.6715, 0.8403, 0.0015], ["Ga", 0.5069, 0.0081, 0.9978], ["Ga", 0.6609, 0.332, 0.9998], ["Ga", 0.8362, 0.6703, 0.0073], ["Ga", 0.8389, 0.1681, 0.0028], ["N", 0.1687, 0.6661, 0.0105], ["N", 0.3366, 0.9994, 0.0126], ["N", 0.167, 0.1674, 0.0155], ["N", 0.3359, 0.5075, 0.0135], ["N", 0.5072, 0.842, 0.0142], ["N", 0.496, 0.3297, 0.0145], ["N", 0.6683, 0.6709, 0.0132], ["N", 0.8357, 0.0018, 0.0155], ["N", 0.6738, 0.1726, 0.0135], ["N", 0.8314, 0.4996, 0.0131], ["N", 0.0054, 0.8329, 0.0154], ["N", 0.0041, 0.3356, 0.0149], ["Ga", 0.1678, 0.6676, 0.0539], ["Ga", 0.3344, 0.0002, 0.0542], ["Ga", 0.1679, 0.1659, 0.0565], ["Ga", 0.3353, 0.5031, 0.0557], ["Ga", 0.5007, 0.8354, 0.0551], ["Ga", 0.4988, 0.3317, 0.0551], ["Ga", 0.6654, 0.6673, 0.0559], ["Ga", 0.8333, 0.0, 0.0563], ["Ga", 0.6662, 0.1666, 0.055], ["Ga", 0.8324, 0.4979, 0.0557], ["Ga", 0.0026, 0.8343, 0.0565], ["Ga", 0.9995, 0.3334, 0.0565], ["N", 0.0, 0.5, 0.0686], ["N", 0.1667, 0.8333, 0.0686], ["N", 0.0, 0.0, 0.0686], ["N", 0.1667, 0.3333, 0.0686], ["N", 0.3333, 0.6667, 0.0686], ["N", 0.3333, 0.1667, 0.0686], ["N", 0.5, 0.5, 0.0686], ["N", 0.6667, 0.8333, 0.0686], ["N", 0.5, 0.0, 0.0686], ["N", 0.6667, 0.3333, 0.0686], ["N", 0.8333, 0.6667, 0.0686], ["N", 0.8333, 0.1667, 0.0686], ["Ga", 0.0, 0.5, 0.1101], ["Ga", 0.1667, 0.8333, 0.1101], ["Ga", 0.0, 0.0, 0.1101], ["Ga", 0.1667, 0.3333, 0.1101], ["Ga", 0.3333, 0.6667, 0.1101], ["Ga", 0.3333, 0.1667, 0.1101], ["Ga", 0.5, 0.5, 0.1101], ["Ga", 0.6667, 0.8333, 0.1101], ["Ga", 0.5, 0.0, 0.1101], ["Ga", 0.6667, 0.3333, 0.1101], ["Ga", 0.8333, 0.6667, 0.1101], ["Ga", 0.8333, 0.1667, 0.1101], ["N", 0.1667, 0.6667, 0.1237], ["N", 0.3333, 1.0, 0.1237], ["N", 0.1667, 0.1667, 0.1237], ["N", 0.3333, 0.5, 0.1237], ["N", 0.5, 0.8333, 0.1237], ["N", 0.5, 0.3333, 0.1237], ["N", 0.6667, 0.6667, 0.1237], ["N", 0.8333, 1.0, 0.1237], ["N", 0.6667, 0.1667, 0.1237], ["N", 0.8333, 0.5, 0.1237], ["N", 0.0, 0.8333, 0.1237], ["N", 1.0, 0.3333, 0.1237], ["Ga", 0.1667, 0.6667, 0.1651], ["Ga", 0.3333, 1.0, 0.1651], ["Ga", 0.1667, 0.1667, 0.1651], ["Ga", 0.3333, 0.5, 0.1651], ["Ga", 0.5, 0.8333, 0.1651], ["Ga", 0.5, 0.3333, 0.1651], ["Ga", 0.6667, 0.6667, 0.1651], ["Ga", 0.8333, 1.0, 0.1651], ["Ga", 0.6667, 0.1667, 0.1651], ["Ga", 0.8333, 0.5, 0.1651], ["Ga", 0.0, 0.8333, 0.1651], ["Ga", 1.0, 0.3333, 0.1651], ["N", 0.0, 0.5, 0.1787], ["N", 0.1667, 0.8333, 0.1787], ["N", 0.0, 0.0, 0.1787], ["N", 0.1667, 0.3333, 0.1787], ["N", 0.3333, 0.6667, 0.1787], ["N", 0.3333, 0.1667, 0.1787], ["N", 0.5, 0.5, 0.1787], ["N", 0.6667, 0.8333, 0.1787], ["N", 0.5, 0.0, 0.1787], ["N", 0.6667, 0.3333, 0.1787], ["N", 0.8333, 0.6667, 0.1787], ["N", 0.8333, 0.1667, 0.1787], ["Ga", 0.0, 0.5, 0.2202], ["Ga", 0.1667, 0.8333, 0.2202], ["Ga", 0.0, 0.0, 0.2202], ["Ga", 0.1667, 0.3333, 0.2202], ["Ga", 0.3333, 0.6667, 0.2202], ["Ga", 0.3333, 0.1667, 0.2202], ["Ga", 0.5, 0.5, 0.2202], ["Ga", 0.6667, 0.8333, 0.2202], ["Ga", 0.5, 0.0, 0.2202], ["Ga", 0.6667, 0.3333, 0.2202], ["Ga", 0.8333, 0.6667, 0.2202], ["Ga", 0.8333, 0.1667, 0.2202], ["N", 0.1667, 0.6667, 0.2337], ["N", 0.3333, 1.0, 0.2337], ["N", 0.1667, 0.1667, 0.2337], ["N", 0.3333, 0.5, 0.2337], ["N", 0.5, 0.8333, 0.2337], ["N", 0.5, 0.3333, 0.2337], ["N", 0.6667, 0.6667, 0.2337], ["N", 0.8333, 1.0, 0.2337], ["N", 0.6667, 0.1667, 0.2337], ["N", 0.8333, 0.5, 0.2337], ["N", 0.0, 0.8333, 0.2337], ["N", 1.0, 0.3333, 0.2337], ["H", 0.3333, 1.0, 0.2554], ["H", 0.1667, 0.1667, 0.2554], ["H", 0.3333, 0.5, 0.2554], ["H", 0.5, 0.8333, 0.2554], ["H", 0.6667, 0.6667, 0.2554], ["H", 0.6667, 0.1667, 0.2554], ["H", 0.8333, 0.5, 0.2554], ["H", 0.0, 0.8333, 0.2554], ["H", 1.0, 0.3333, 0.2554], ["Si", 0.6501, 0.4786, 0.8443], ["O", 0.1637, 0.9901, 0.6797], ["Si", 0.9304, 0.3118, 0.9414], ["O", 0.7732, 0.2384, 0.928], ["Si", 0.4269, 0.5476, 0.6967], ["O", 0.8982, 0.1684, 0.9631], ["O", 0.1145, 0.9949, 0.9155], ["N", 0.6572, 0.8382, 0.632], ["O", 0.0819, 0.6426, 0.8382], ["O", 0.9425, 0.8335, 0.719], ["O", 0.896, 0.3735, 0.6893], ["Si", 0.0798, 0.5768, 0.8067], ["O", 0.3656, 0.1261, 0.6365], ["Si", 0.8055, 0.9814, 0.6928], ["N", 0.1382, 0.1956, 0.8187], ["O", 0.0196, 0.5564, 0.6355], ["N", 0.3704, 0.1918, 0.7456], ["Y", 0.5616, 0.193, 0.8669], ["Si", 0.338, 0.9236, 0.8257], ["O", 0.7644, 0.616, 0.8617], ["N", 0.2792, 0.1387, 0.9603], ["Si", 0.7395, 0.0621, 0.7482], ["N", 0.0597, 0.6766, 0.7815], ["O", 0.3857, 0.8439, 0.8032], ["Y", 0.0723, 0.6212, 0.9227], ["O", 0.7971, 0.8191, 0.7857], ["Si", 0.1799, 0.6985, 0.8667], ["O", 0.523, 0.1886, 0.9137], ["N", 0.6881, 0.9024, 0.8314], ["O", 0.9093, 0.1692, 0.8476], ["O", 0.8499, 0.1342, 0.6332], ["N", 0.5156, 0.6938, 0.79], ["O", 0.9476, 0.4118, 0.8075], ["N", 0.0737, 0.3896, 0.9227], ["O", 0.0231, 0.0318, 0.8673], ["N", 0.4834, 0.5644, 0.6613], ["N", 0.7503, 0.4222, 0.7289], ["O", 0.7508, 0.8065, 0.6808], ["O", 0.8845, 0.2139, 0.752], ["Si", 0.1815, 0.6792, 0.6485], ["O", 0.6512, 0.0616, 0.8662], ["N", 0.7802, 0.966, 0.727], ["O", 0.6309, 0.2984, 0.6278], ["O", 0.8598, 0.5656, 0.9131], ["Si", 0.7839, 0.6335, 0.8963], ["O", 0.7284, 0.1664, 0.8145], ["N", 0.7147, 0.3725, 0.8408], ["N", 0.2185, 0.5541, 0.8018], ["O", 0.6166, 0.5571, 0.9078], ["Y", 0.1153, 0.3282, 0.786], ["O", 0.1135, 0.7597, 0.8886], ["N", 0.2836, 0.6171, 0.6337], ["Si", 0.0607, 0.1787, 0.8497], ["O", 0.9089, 0.6079, 0.6894], ["N", 0.9658, 0.1146, 0.6827], ["O", 0.5981, 0.0567, 0.7348], ["O", 0.6135, 0.2951, 0.9619], ["Si", 0.486, 0.5072, 0.8849], ["O", 0.4071, 0.7355, 0.9616], ["Y", 0.1537, 0.9997, 0.7292], ["Y", 0.3997, 0.8413, 0.7093], ["O", 0.2253, 0.7081, 0.6812], ["Y", 0.2907, 0.148, 0.7973], ["Si", 0.9091, 0.494, 0.7122], ["Si", 0.5207, 0.5379, 0.788], ["Si", 0.1453, 0.6838, 0.75], ["N", 0.0514, 0.5328, 0.7318], ["O", 0.9466, 0.4378, 0.9632], ["O", 0.1961, 0.9259, 0.8205], ["Si", 0.6787, 0.9944, 0.6432], ["Y", 0.4403, 0.3256, 0.9359], ["N", 0.4219, 0.0278, 0.6794], ["Si", 0.2777, 0.9828, 0.6594], ["Y", 0.7375, 0.7547, 0.7358], ["N", 0.6454, 0.5563, 0.764], ["N", 0.5461, 0.0221, 0.958], ["O", 0.4413, 0.0908, 0.829], ["Y", 0.0296, 0.3145, 0.7137], ["O", 0.894, 0.0343, 0.916], ["O", 0.8575, 0.8013, 0.9002], ["N", 0.7706, 0.6519, 0.639], ["Si", 0.5306, 0.1569, 0.6511], ["Si", 0.8672, 0.01, 0.9495], ["O", 0.3441, 0.4339, 0.9048], ["O", 0.5825, 0.5142, 0.8181], ["Si", 0.3443, 0.33, 0.7449], ["Si", 0.2895, 0.4854, 0.6515], ["Si", 0.186, 0.4308, 0.8951], ["O", 0.6812, 0.9714, 0.7773], ["O", 0.3333, 0.8399, 0.8557], ["Si", 0.6558, 0.7055, 0.6514], ["O", 0.1756, 0.2811, 0.7407], ["N", 0.3652, 0.3974, 0.7787], ["Si", 0.3598, 0.6958, 0.788], ["O", 0.2571, 0.4686, 0.6865], ["N", 0.5631, 0.0379, 0.6321], ["Y", 0.9583, 0.809, 0.6729], ["N", 0.1902, 0.8349, 0.6374], ["O", 0.5466, 0.8543, 0.9133], ["N", 0.1591, 0.3183, 0.6383], ["N", 0.9803, 0.9696, 0.9642], ["Si", 0.9746, 0.9638, 0.898], ["O", 0.2088, 0.8341, 0.7327], ["O", 0.6998, 0.8935, 0.9605], ["O", 0.7047, 0.3551, 0.7848], ["Si", 0.7769, 0.3293, 0.8125], ["Si", 0.7482, 0.0717, 0.8387], ["Y", 0.5463, 0.2046, 0.7178], ["Si", 0.7092, 0.4541, 0.7597], ["Si", 0.1363, 0.9899, 0.9494], ["O", 0.4337, 0.4338, 0.7176], ["Si", 0.5355, 0.8704, 0.9459], ["O", 0.0137, 0.0227, 0.6333], ["O", 0.144, 0.3105, 0.8714], ["O", 0.494, 0.6189, 0.8639], ["Y", 0.5245, 0.8209, 0.8686], ["Y", 0.8008, 0.4539, 0.6553], ["O", 0.1389, 0.8428, 0.9591], ["Si", 0.6756, 0.8496, 0.7975], ["O", 0.1105, 0.9962, 0.7736], ["O", 0.4958, 0.6957, 0.7125], ["O", 0.3107, 0.707, 0.7552], ["O", 0.4899, 0.4847, 0.9636], ["Si", 0.6134, 0.1785, 0.9399], ["O", 0.6165, 0.2776, 0.6757], ["O", 0.5114, 0.3886, 0.8672], ["N", 0.215, 0.5916, 0.886], ["Si", 0.0113, 0.1554, 0.6484], ["O", 0.6809, 0.9983, 0.6774], ["Y", 0.9949, 0.8265, 0.7998]]}, "structure_after_r2scan": {"lattice_angstrom": [[9.567, 5.524, 0.0], [-9.567, 5.524, 0.0], [0.0, 0.0, 47.184]], "sites_fractional": [["Ga", 0.0046, 0.5083, 0.596], ["Ga", 0.1682, 0.8348, 0.5967], ["Ga", 0.9979, 0.9972, 0.5943], ["Ga", 0.1643, 0.3285, 0.5971], ["Ga", 0.3293, 0.6632, 0.5955], ["Ga", 0.3338, 0.1597, 0.5964], ["Ga", 0.4994, 0.4972, 0.588], ["Ga", 0.662, 0.8314, 0.5926], ["Ga", 0.5035, 0.0001, 0.594], ["Ga", 0.6641, 0.3256, 0.5906], ["Ga", 0.8213, 0.6648, 0.5997], ["Ga", 0.834, 0.1649, 0.5927], ["N", 0.1667, 0.6697, 0.5805], ["N", 0.3348, 0.9989, 0.581], ["N", 0.1696, 0.165, 0.582], ["N", 0.3303, 0.4947, 0.5814], ["N", 0.4933, 0.8286, 0.5802], ["N", 0.4942, 0.328, 0.5803], ["N", 0.6638, 0.6652, 0.5798], ["N", 0.8332, 0.998, 0.5796], ["N", 0.671, 0.1643, 0.5781], ["N", 0.832, 0.5023, 0.5828], ["N", 0.995, 0.8277, 0.5831], ["N", 0.0015, 0.3369, 0.5824], ["Ga", 0.1667, 0.6678, 0.54], ["Ga", 0.3331, 0.9992, 0.54], ["Ga", 0.1676, 0.1667, 0.5405], ["Ga", 0.3311, 0.4995, 0.5395], ["Ga", 0.4984, 0.8328, 0.5396], ["Ga", 0.4981, 0.3308, 0.5387], ["Ga", 0.6686, 0.6681, 0.5388], ["Ga", 0.8338, 0.0, 0.5391], ["Ga", 0.6673, 0.1654, 0.5382], ["Ga", 0.8348, 0.5023, 0.5408], ["Ga", 0.9993, 0.8319, 0.5411], ["Ga", 0.0003, 0.3346, 0.5404], ["N", 0.0, 0.5, 0.526], ["N", 0.1667, 0.8333, 0.526], ["N", 0.0, 0.0, 0.526], ["N", 0.1667, 0.3333, 0.526], ["N", 0.3333, 0.6667, 0.526], ["N", 0.3333, 0.1667, 0.526], ["N", 0.5, 0.5, 0.526], ["N", 0.6667, 0.8333, 0.526], ["N", 0.5, 0.0, 0.526], ["N", 0.6667, 0.3333, 0.526], ["N", 0.8333, 0.6667, 0.526], ["N", 0.8333, 0.1667, 0.526], ["Ga", 0.0, 0.5, 0.4846], ["Ga", 0.1667, 0.8333, 0.4846], ["Ga", 0.0, 0.0, 0.4846], ["Ga", 0.1667, 0.3333, 0.4846], ["Ga", 0.3333, 0.6667, 0.4846], ["Ga", 0.3333, 0.1667, 0.4846], ["Ga", 0.5, 0.5, 0.4846], ["Ga", 0.6667, 0.8333, 0.4846], ["Ga", 0.5, 0.0, 0.4846], ["Ga", 0.6667, 0.3333, 0.4846], ["Ga", 0.8333, 0.6667, 0.4846], ["Ga", 0.8333, 0.1667, 0.4846], ["N", 0.1667, 0.6667, 0.471], ["N", 0.3333, 1.0, 0.471], ["N", 0.1667, 0.1667, 0.471], ["N", 0.3333, 0.5, 0.471], ["N", 0.5, 0.8333, 0.471], ["N", 0.5, 0.3333, 0.471], ["N", 0.6667, 0.6667, 0.471], ["N", 0.8333, 1.0, 0.471], ["N", 0.6667, 0.1667, 0.471], ["N", 0.8333, 0.5, 0.471], ["N", 0.0, 0.8333, 0.471], ["N", 1.0, 0.3333, 0.471], ["Ga", 0.1667, 0.6667, 0.4295], ["Ga", 0.3333, 1.0, 0.4295], ["Ga", 0.1667, 0.1667, 0.4295], ["Ga", 0.3333, 0.5, 0.4295], ["Ga", 0.5, 0.8333, 0.4295], ["Ga", 0.5, 0.3333, 0.4295], ["Ga", 0.6667, 0.6667, 0.4295], ["Ga", 0.8333, 1.0, 0.4295], ["Ga", 0.6667, 0.1667, 0.4295], ["Ga", 0.8333, 0.5, 0.4295], ["Ga", 0.0, 0.8333, 0.4295], ["Ga", 1.0, 0.3333, 0.4295], ["N", 0.0, 0.5, 0.4159], ["N", 0.1667, 0.8333, 0.4159], ["N", 0.0, 0.0, 0.4159], ["N", 0.1667, 0.3333, 0.4159], ["N", 0.3333, 0.6667, 0.4159], ["N", 0.3333, 0.1667, 0.4159], ["N", 0.5, 0.5, 0.4159], ["N", 0.6667, 0.8333, 0.4159], ["N", 0.5, 0.0, 0.4159], ["N", 0.6667, 0.3333, 0.4159], ["N", 0.8333, 0.6667, 0.4159], ["N", 0.8333, 0.1667, 0.4159], ["Ga", 0.0, 0.5, 0.3745], ["Ga", 0.1667, 0.8333, 0.3745], ["Ga", 0.0, 0.0, 0.3745], ["Ga", 0.1667, 0.3333, 0.3745], ["Ga", 0.3333, 0.6667, 0.3745], ["Ga", 0.3333, 0.1667, 0.3745], ["Ga", 0.5, 0.5, 0.3745], ["Ga", 0.6667, 0.8333, 0.3745], ["Ga", 0.5, 0.0, 0.3745], ["Ga", 0.6667, 0.3333, 0.3745], ["Ga", 0.8333, 0.6667, 0.3745], ["Ga", 0.8333, 0.1667, 0.3745], ["N", 0.1667, 0.6667, 0.3609], ["N", 0.3333, 1.0, 0.3609], ["N", 0.1667, 0.1667, 0.3609], ["N", 0.3333, 0.5, 0.3609], ["N", 0.5, 0.8333, 0.3609], ["N", 0.5, 0.3333, 0.3609], ["N", 0.6667, 0.6667, 0.3609], ["N", 0.8333, 1.0, 0.3609], ["N", 0.6667, 0.1667, 0.3609], ["N", 0.8333, 0.5, 0.3609], ["N", 0.0, 0.8333, 0.3609], ["N", 1.0, 0.3333, 0.3609], ["H", 0.3333, 1.0, 0.3393], ["H", 0.1667, 0.1667, 0.3393], ["H", 0.3333, 0.5, 0.3393], ["H", 0.5, 0.8333, 0.3393], ["H", 0.6667, 0.6667, 0.3393], ["H", 0.6667, 0.1667, 0.3393], ["H", 0.8333, 0.5, 0.3393], ["H", 0.0, 0.8333, 0.3393], ["H", 1.0, 0.3333, 0.3393], ["Ga", 0.9955, 0.494, 0.9996], ["Ga", 0.1689, 0.8359, 0.9976], ["Ga", 1.0, 0.9992, 0.0024], ["Ga", 0.1715, 0.3352, 0.0061], ["Ga", 0.3446, 0.6773, 0.998], ["Ga", 0.3291, 0.1637, 0.9974], ["Ga", 0.4981, 0.4963, 0.9997], ["Ga", 0.6696, 0.8393, 0.0008], ["Ga", 0.5057, 0.007, 0.9973], ["Ga", 0.66, 0.3312, 0.9991], ["Ga", 0.8361, 0.6712, 0.0058], ["Ga", 0.8379, 0.1675, 0.0023], ["N", 0.1669, 0.6654, 0.0104], ["N", 0.336, 0.9989, 0.0125], ["N", 0.1658, 0.1671, 0.0152], ["N", 0.3349, 0.5071, 0.0136], ["N", 0.5061, 0.8414, 0.0141], ["N", 0.4954, 0.3288, 0.0142], ["N", 0.6673, 0.6701, 0.0128], ["N", 0.8339, 0.0009, 0.0153], ["N", 0.6729, 0.1717, 0.0133], ["N", 0.83, 0.4998, 0.0129], ["N", 0.0047, 0.8332, 0.0152], ["N", 0.0034, 0.3346, 0.0148], ["Ga", 0.1675, 0.6675, 0.0535], ["Ga", 0.3343, 0.0002, 0.0538], ["Ga", 0.1677, 0.1661, 0.056], ["Ga", 0.3348, 0.5027, 0.0553], ["Ga", 0.5007, 0.8355, 0.0548], ["Ga", 0.4986, 0.3316, 0.0547], ["Ga", 0.6654, 0.6672, 0.0553], ["Ga", 0.8331, 0.9999, 0.056], ["Ga", 0.6661, 0.1666, 0.0546], ["Ga", 0.832, 0.4981, 0.0552], ["Ga", 0.0024, 0.8341, 0.0561], ["Ga", 0.9998, 0.3334, 0.0561], ["N", 0.0, 0.5, 0.0686], ["N", 0.1667, 0.8333, 0.0686], ["N", 0.0, 0.0, 0.0686], ["N", 0.1667, 0.3333, 0.0686], ["N", 0.3333, 0.6667, 0.0686], ["N", 0.3333, 0.1667, 0.0686], ["N", 0.5, 0.5, 0.0686], ["N", 0.6667, 0.8333, 0.0686], ["N", 0.5, 0.0, 0.0686], ["N", 0.6667, 0.3333, 0.0686], ["N", 0.8333, 0.6667, 0.0686], ["N", 0.8333, 0.1667, 0.0686], ["Ga", 0.0, 0.5, 0.1101], ["Ga", 0.1667, 0.8333, 0.1101], ["Ga", 0.0, 0.0, 0.1101], ["Ga", 0.1667, 0.3333, 0.1101], ["Ga", 0.3333, 0.6667, 0.1101], ["Ga", 0.3333, 0.1667, 0.1101], ["Ga", 0.5, 0.5, 0.1101], ["Ga", 0.6667, 0.8333, 0.1101], ["Ga", 0.5, 0.0, 0.1101], ["Ga", 0.6667, 0.3333, 0.1101], ["Ga", 0.8333, 0.6667, 0.1101], ["Ga", 0.8333, 0.1667, 0.1101], ["N", 0.1667, 0.6667, 0.1237], ["N", 0.3333, 1.0, 0.1237], ["N", 0.1667, 0.1667, 0.1237], ["N", 0.3333, 0.5, 0.1237], ["N", 0.5, 0.8333, 0.1237], ["N", 0.5, 0.3333, 0.1237], ["N", 0.6667, 0.6667, 0.1237], ["N", 0.8333, 1.0, 0.1237], ["N", 0.6667, 0.1667, 0.1237], ["N", 0.8333, 0.5, 0.1237], ["N", 0.0, 0.8333, 0.1237], ["N", 1.0, 0.3333, 0.1237], ["Ga", 0.1667, 0.6667, 0.1651], ["Ga", 0.3333, 1.0, 0.1651], ["Ga", 0.1667, 0.1667, 0.1651], ["Ga", 0.3333, 0.5, 0.1651], ["Ga", 0.5, 0.8333, 0.1651], ["Ga", 0.5, 0.3333, 0.1651], ["Ga", 0.6667, 0.6667, 0.1651], ["Ga", 0.8333, 1.0, 0.1651], ["Ga", 0.6667, 0.1667, 0.1651], ["Ga", 0.8333, 0.5, 0.1651], ["Ga", 0.0, 0.8333, 0.1651], ["Ga", 1.0, 0.3333, 0.1651], ["N", 0.0, 0.5, 0.1787], ["N", 0.1667, 0.8333, 0.1787], ["N", 0.0, 0.0, 0.1787], ["N", 0.1667, 0.3333, 0.1787], ["N", 0.3333, 0.6667, 0.1787], ["N", 0.3333, 0.1667, 0.1787], ["N", 0.5, 0.5, 0.1787], ["N", 0.6667, 0.8333, 0.1787], ["N", 0.5, 0.0, 0.1787], ["N", 0.6667, 0.3333, 0.1787], ["N", 0.8333, 0.6667, 0.1787], ["N", 0.8333, 0.1667, 0.1787], ["Ga", 0.0, 0.5, 0.2202], ["Ga", 0.1667, 0.8333, 0.2202], ["Ga", 0.0, 0.0, 0.2202], ["Ga", 0.1667, 0.3333, 0.2202], ["Ga", 0.3333, 0.6667, 0.2202], ["Ga", 0.3333, 0.1667, 0.2202], ["Ga", 0.5, 0.5, 0.2202], ["Ga", 0.6667, 0.8333, 0.2202], ["Ga", 0.5, 0.0, 0.2202], ["Ga", 0.6667, 0.3333, 0.2202], ["Ga", 0.8333, 0.6667, 0.2202], ["Ga", 0.8333, 0.1667, 0.2202], ["N", 0.1667, 0.6667, 0.2337], ["N", 0.3333, 1.0, 0.2337], ["N", 0.1667, 0.1667, 0.2337], ["N", 0.3333, 0.5, 0.2337], ["N", 0.5, 0.8333, 0.2337], ["N", 0.5, 0.3333, 0.2337], ["N", 0.6667, 0.6667, 0.2337], ["N", 0.8333, 1.0, 0.2337], ["N", 0.6667, 0.1667, 0.2337], ["N", 0.8333, 0.5, 0.2337], ["N", 0.0, 0.8333, 0.2337], ["N", 1.0, 0.3333, 0.2337], ["H", 0.3333, 1.0, 0.2554], ["H", 0.1667, 0.1667, 0.2554], ["H", 0.3333, 0.5, 0.2554], ["H", 0.5, 0.8333, 0.2554], ["H", 0.6667, 0.6667, 0.2554], ["H", 0.6667, 0.1667, 0.2554], ["H", 0.8333, 0.5, 0.2554], ["H", 0.0, 0.8333, 0.2554], ["H", 1.0, 0.3333, 0.2554], ["Si", 0.6428, 0.4757, 0.8446], ["O", 0.1574, 0.9865, 0.6793], ["Si", 0.9242, 0.3077, 0.9413], ["O", 0.7675, 0.2347, 0.9278], ["Si", 0.4168, 0.544, 0.6968], ["O", 0.8915, 0.1632, 0.9629], ["O", 0.1089, 0.9929, 0.9151], ["N", 0.6519, 0.8365, 0.6319], ["O", 0.0671, 0.6358, 0.8376], ["O", 0.9324, 0.8313, 0.7187], ["O", 0.8861, 0.3695, 0.6893], ["Si", 0.0675, 0.5709, 0.8061], ["O", 0.3605, 0.1241, 0.6361], ["Si", 0.7978, 0.9782, 0.6929], ["N", 0.134, 0.192, 0.8192], ["O", 0.0121, 0.5554, 0.6351], ["N", 0.3623, 0.1886, 0.7449], ["Y", 0.5507, 0.1868, 0.866], ["Si", 0.3264, 0.9172, 0.8248], ["O", 0.757, 0.6111, 0.8626], ["N", 0.2739, 0.1363, 0.9599], ["Si", 0.7262, 0.0566, 0.748], ["N", 0.046, 0.6696, 0.7807], ["O", 0.3765, 0.8408, 0.8023], ["Y", 0.0641, 0.6143, 0.9216], ["O", 0.7875, 0.8185, 0.7851], ["Si", 0.1669, 0.6903, 0.8656], ["O", 0.5162, 0.185, 0.9136], ["N", 0.6763, 0.8985, 0.831], ["O", 0.9013, 0.1634, 0.8466], ["O", 0.8452, 0.1317, 0.6329], ["N", 0.5053, 0.6888, 0.7895], ["O", 0.9364, 0.4062, 0.807], ["N", 0.0692, 0.3863, 0.9233], ["O", 0.0096, 0.0202, 0.8666], ["N", 0.4746, 0.562, 0.6611], ["N", 0.745, 0.4261, 0.7285], ["O", 0.7416, 0.803, 0.6807], ["O", 0.8688, 0.2094, 0.7516], ["Si", 0.1749, 0.677, 0.6487], ["O", 0.6434, 0.059, 0.8662], ["N", 0.7696, 0.9618, 0.7269], ["O", 0.6311, 0.2951, 0.6276], ["O", 0.8495, 0.5601, 0.9144], ["Si", 0.775, 0.6286, 0.8971], ["O", 0.7164, 0.1606, 0.8144], ["N", 0.7043, 0.3674, 0.8404], ["N", 0.208, 0.5511, 0.8014], ["O", 0.6076, 0.5542, 0.9082], ["Y", 0.1111, 0.3242, 0.787], ["O", 0.1038, 0.753, 0.8881], ["N", 0.2747, 0.6121, 0.6333], ["Si", 0.0512, 0.17, 0.8496], ["O", 0.9083, 0.6081, 0.689], ["N", 0.9588, 0.1097, 0.6826], ["O", 0.5863, 0.0522, 0.7338], ["O", 0.6066, 0.2907, 0.9619], ["Si", 0.4785, 0.5053, 0.8848], ["O", 0.4032, 0.7324, 0.9614], ["Y", 0.146, 0.9985, 0.7293], ["Y", 0.3938, 0.8408, 0.7102], ["O", 0.2209, 0.7069, 0.681], ["Y", 0.2837, 0.1437, 0.797], ["Si", 0.9032, 0.4926, 0.712], ["Si", 0.5125, 0.5339, 0.7884], ["Si", 0.1361, 0.6801, 0.7497], ["N", 0.0461, 0.5298, 0.7312], ["O", 0.9372, 0.4305, 0.9636], ["O", 0.1846, 0.9183, 0.8195], ["Si", 0.6734, 0.9928, 0.6433], ["Y", 0.4324, 0.3214, 0.9345], ["N", 0.418, 0.0264, 0.6788], ["Si", 0.2726, 0.9798, 0.6595], ["Y", 0.7279, 0.7511, 0.7362], ["N", 0.6367, 0.5525, 0.7643], ["N", 0.542, 0.0189, 0.9576], ["O", 0.4299, 0.0846, 0.8285], ["Y", 0.0159, 0.3059, 0.7148], ["O", 0.8884, 0.0313, 0.9157], ["O", 0.8501, 0.7963, 0.9013], ["N", 0.7623, 0.6494, 0.6385], ["Si", 0.5243, 0.1551, 0.6514], ["Si", 0.8617, 0.006, 0.9491], ["O", 0.3358, 0.4306, 0.9045], ["O", 0.5786, 0.5161, 0.8185], ["Si", 0.3359, 0.3266, 0.7451], ["Si", 0.2828, 0.4828, 0.6518], ["Si", 0.1766, 0.4237, 0.8947], ["O", 0.6648, 0.9648, 0.7766], ["O", 0.3201, 0.8311, 0.8547], ["Si", 0.6483, 0.7033, 0.6516], ["O", 0.1669, 0.2772, 0.7407], ["N", 0.3567, 0.3922, 0.7791], ["Si", 0.35, 0.6914, 0.7875], ["O", 0.2478, 0.4653, 0.6864], ["N", 0.5581, 0.0361, 0.6319], ["Y", 0.9507, 0.8077, 0.6735], ["N", 0.1873, 0.8334, 0.6369], ["O", 0.54, 0.851, 0.9127], ["N", 0.1548, 0.3154, 0.6381], ["N", 0.9746, 0.9651, 0.9638], ["Si", 0.9669, 0.9581, 0.8978], ["O", 0.198, 0.8301, 0.7324], ["O", 0.6948, 0.8896, 0.9601], ["O", 0.6952, 0.3492, 0.7841], ["Si", 0.7664, 0.3237, 0.8121], ["Si", 0.7392, 0.0675, 0.8384], ["Y", 0.5394, 0.2058, 0.7179], ["Si", 0.7061, 0.4553, 0.7599], ["Si", 0.1313, 0.9872, 0.949], ["O", 0.4242, 0.4314, 0.7178], ["Si", 0.5306, 0.8668, 0.9453], ["O", 0.0088, 0.0206, 0.633], ["O", 0.1307, 0.2958, 0.8729], ["O", 0.4872, 0.6173, 0.8639], ["Y", 0.5144, 0.8176, 0.8674], ["Y", 0.7919, 0.4516, 0.6562], ["O", 0.1354, 0.8414, 0.9589], ["Si", 0.6635, 0.8457, 0.797], ["O", 0.1019, 0.9928, 0.7731], ["O", 0.4862, 0.6937, 0.7118], ["O", 0.3012, 0.7036, 0.7548], ["O", 0.4777, 0.4766, 0.9632], ["Si", 0.6077, 0.1756, 0.9395], ["O", 0.6008, 0.2814, 0.6753], ["O", 0.5034, 0.3859, 0.8674], ["N", 0.2008, 0.5813, 0.8846], ["Si", 0.007, 0.1524, 0.6487], ["O", 0.6758, 0.9978, 0.6773], ["Y", 0.9834, 0.8233, 0.7989]]}, "definitions": "The barrier for holes is the channel's valence edge less the insulator's, and that for electrons is the insulator's conduction edge less the channel's. By our own rule, the glass's valence edge passes over one filled level for every 20 anions, which in oxides usually puts it 0.2 to 0.7 eV under the highest, and with nitrogen can put it further. Its conduction edge passes over up to as many empty levels that are spread over fewer than ten atoms.", "run_times": ["r²SCAN and HSE06 on the channel's crystal (4 atoms): 11 s on 16 vCPUs (Intel Xeon).", "melt, quench and vibrations of the glass with PET-MAD, 6 runs (115 atoms): 2,592 to 3,062 s each on 4 vCPUs (AMD EPYC).", "r²SCAN relaxation of the glass in the DFT code, 6 runs (115 atoms): 196 to 542 s each on 16 vCPUs (Intel Xeon).", "levels of the glass in the DFT code, once with HSE06 and twice with dielectric-dependent PBE0, 6 runs (115 atoms): 278 to 469 s each on 16 vCPUs (Intel Xeon).", "melt and quench of the insulator on the channel with PET-MAD, 10 runs (298 atoms): 813 to 1,959 s each on 16 vCPUs (AMD EPYC, Intel Xeon).", "r²SCAN relaxation of the stack in the DFT code, 10 runs (388 atoms): 328 to 979 s each on 16 vCPUs (Intel Xeon)."]}